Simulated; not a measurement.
{"formula": "Bi5Al3Br12", "space_group": "R-3c", "property": "refractive index and optical absorption", "method": {"name": "r²SCAN+rVV10 by independent particles, moved to HSE06's gap, without excitons, local fields, phonons or spin–orbit coupling", "program": "dft", "known_error": "In our tests on 54 crystals with direct gaps over 1.2 eV, it missed the refractive index measured below the gap by 3% on average, while Abbe numbers were about a quarter too high, and absorption near the edge was often only half the measured."}, "notes": ["If p, d or f levels of Bi form a band edge, spin–orbit coupling mixes them, which can brighten a weak or forbidden transition, though not one that parity forbids.", "The onsets share the error of HSE06's gap. In our tests on 56 compounds of Tl, Pb or Bi, HSE06 without spin–orbit coupling missed the measured gap by 0.5 eV on average, and was usually too wide.", "Coordinates of k are in the reciprocal axes of the conventional cell.", "The remaining notes are on the crystal's structure and ground state.", "Without spin–orbit coupling, the gap in r²SCAN+rVV10 of a compound of Pb, Bi or Po can be far wider than the real one, as it is in PbTe and Bi₂Te₃.", "With spin–orbit coupling a gap in r²SCAN+rVV10 is usually too narrow, so it needn't be nearer the real one than the gap without."], "caution": "Some of these results are doubtful; see the notes after them.", "values": {"refractive_index_at_long_wavelengths": 2.4, "electronic_permittivity": 5.77, "refractive_index_at_589_nm": 2.84, "refractive_index_at_589_nm_by_polarisation": {"across c": 2.67, "along c": 3.15}, "birefringence_at_long_wavelengths": 0.253, "birefringence_at_589_nm": 0.473, "abbe_number": null, "onset_of_direct_absorption_at_1_per_μm_eV": 2.24, "onset_above_band_gap_eV": 0.05, "onset_of_direct_absorption_at_10_per_μm_eV": 2.31, "direct_absorption_at_589_nm_per_μm": 0, "efficiency_of_an_ideal_solar_cell_0.5_μm_thick_by_direct_absorption_percent": 17.4}, "structure": {"cell": {"a": 12.253, "c": 30.923}, "sites": [["Bi", "12c", 0, 0, 0.173], ["Bi", "18e", 0.1536, 0, 0.25], ["Al", "18e", 0.5204, 0, 0.25], ["Br", "36f", 0.0097, 0.4178, 0.189], ["Br", "36f", 0.0541, 0.2153, 0.4066]], "relaxed_in": "r²SCAN+rVV10", "starting_structure": "a calculated one from the Materials Project"}, "ground_state": {"method": "r²SCAN+rVV10", "program": "dft", "energy_above_hull_meV_per_atom": 14, "magnetic_order": "none"}, "notes_on_the_results": {"notes": ["Every transition is moved up by 0.38 eV, which makes the least direct gap 2.21 eV, as in HSE06. That is also its band gap, to within 0.02 eV.", "The transition across r²SCAN+rVV10's least direct gap, at the zone-boundary point k = (0, 0.5, 1), is weak: its Kane energy 2|p|²/m is 0.04 eV, as a mean over polarisations (0.06 across c and 0.00 along c). That is summed over the 2 transitions within about 0.03 eV of the lowest. The first transition at that point whose mean Kane energy is 1 eV or more lies 0.46 eV higher. But absorption is strong just above that gap, so the transition across the least direct gap doesn't describe the edge.", "The polarisations' onsets lie close together: their spread, from where one reaches 1 per μm to where all do, is 0.02 eV.", "Up to 9 eV, the mean ε₂, smoothed by 0.1 eV, has peaks of 6.4 at 2.8 eV, 7.0 at 3.6 eV, 12 at 4.7 eV and 2.8 at 6.8 eV.", "The mean index rises by 0.2122 from 656 to 486 nm, for an Abbe number of 8.7, which doesn't count, since the crystal absorbs at or near those wavelengths.", "Sunlight (AM1.5G) offers 10.7 mA/cm² above the band gap of 2.19 eV, of which a film 500 nm thick on a mirror, with no reflection at its front, absorbs 10.0. With only the radiative loss of a perfect absorber with that gap, a film's efficiency would be 17.4%.", "Spin–orbit coupling, which is left out, narrows the least direct gap by 0.38 eV, and may move the onsets by as much. The absorption at 589 nm could then be much stronger. A solar cell's efficiency could be far from this one.", "The remaining notes are on the crystal's structure and ground state.", "The ground state's band edges weren't searched for again with spin–orbit coupling, so its gap with that may be too wide."]}, "run_times": {"this_property": ["HSE06 single point with band energies (40 atoms, 4 k-points, bands at 3 k-points): 47 s on 32 vCPUs (AMD EPYC).", "r²SCAN+rVV10 single point with independent-particle optics (40 atoms, 16 k-points, 397 bands, k·p interpolation between the k-points): 79 s on 16 vCPUs (AMD EPYC).", "r²SCAN+rVV10 single point with independent-particle optics (40 atoms, 16 k-points, 1 k-point for the optics, 78 empty bands): 41 s on 16 vCPUs (AMD EPYC).", "Together these used 57 vCPU-minutes."]}}